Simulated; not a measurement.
{"formula": "ScCu4Ga", "space_group": "F-43m", "property": "optical response and colour of a metal", "method": {"name": "r²SCAN", "program": "dft", "known_error": "In our tests on 21 metals, its reflectance near 633 nm missed the measured one by 4 percentage points in the median, but by 19 to 28 in copper, TiN and AuAl₂, and in an earlier test by 38 in VN."}, "notes": ["The spectrum is that of independent particles, without local fields or spin–orbit coupling. The free electrons' damping isn't calculated, but taken as 0.1 eV. The transitions between bands are smeared by 0.1 eV, and their lifetimes, which would smooth peaks and dips, are left out.", "A reflectance is a flat surface's at normal incidence, and the colour is that of its mirror reflection in daylight. They and ε are means over polarisations. The film is free-standing and has that mean ε, and the sunlight is AM1.5G. The sphere is far smaller than the wavelength, and a value for a range is a mean over photon energy.", "r²SCAN puts the filled d bands of Cu too high, so any transitions from them begin too low, in a true metal by some tenths of an eV."], "caution": "Some of these results are doubtful; see the notes after them.", "structure": {"cell": {"a": 6.88}, "sites": [["Sc", "4a", 0, 0, 0], ["Cu", "16e", 0.6248, 0.6248, 0.6248], ["Ga", "4c", 0.25, 0.25, 0.25]], "relaxed_in": "r²SCAN", "starting_structure": "a calculated one from the Alexandria database"}, "values": {"unscreened_plasma_energy_of_free_electrons_eV": null, "lowest_plasmon_eV": null, "interband_onset_eV": 0.61, "reflectance_percent": {"450 nm": 62, "550 nm": 69, "633 nm": 76, "650 nm": 75}, "permittivity_at_633_nm": {"ε1": -24, "ε2": 35}, "interband_ε2": {"0.5 eV": 0.09, "0.75 eV": 7.4, "1 eV": 41, "1.25 eV": 101, "1.5 eV": 78, "2 eV": 31, "3 eV": 14, "5 eV": 7.8}, "plasmonic_quality_−ε1/ε2_at_633_nm": 0.7, "colour_CIELAB": {"L*": 87, "a*": 1, "b*": 7, "C*": 7}, "sunlight_absorbed_by_an_opaque_piece_percent": 31, "daylight_through_a_10_nm_film_percent": 16, "absorption_of_a_small_sphere_in_water_um2_per_um3": {"400 to 700 nm": 13, "700 to 1350 nm": 1.4}, "mean_interband_ε2_from_800_to_2500_nm": 48}, "ground_state": {"method": "r²SCAN", "program": "dft", "energy_above_hull_meV_per_atom": 0, "magnetic_order": "none"}, "notes_on_the_results": {"notes": ["In this method it is a semimetal, whose few free carriers depend on how the Fermi level is smeared. Their plasma energy comes out about 1.2 eV, which is too rough to count as a value, and the plasmon gets none either.", "Up to 8 eV, the mean ε₂ of the transitions between bands has a local peak of 110 at 1.4 eV. It first reaches 1 at 0.61 eV.", "The absorption of a small sphere of it in water has no strong, clear peak between 0.5 and 5 eV, but rises to 65 μm² per μm³ by 5 eV. The sphere's plasmon needs ε₁ near −3.5 and a small ε₂."]}, "run_times": {"this_property": ["r²SCAN single point with independent-particle optics (6 atoms, 9×9×9 k-mesh, 31 empty bands): 4.3 min on 4 vCPUs (AMD EPYC)."]}}